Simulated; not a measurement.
{"formula": "Y2SnGe2", "space_group": "Cmmm", "property": "relaxed structure and formation energy", "method": {"name": "r²SCAN", "program": "dft", "known_error": "On alloys and other crystals with few anions or none in our tests, it missed measured formation enthalpies by 0.05 eV per atom and volumes by 1.5% on average. Its competing phases and elements may have used any of our builds. Put on one zero, their energies agreed within 0.13 meV per atom in nine of ten, but about one magnetic run in fifty ended in another state."}, "notes": ["A learned potential took the relaxation's first steps, and DFT finished it. No distortion of lower symmetry was looked for, except any that an order of spins or orbitals brings, so the crystal may be unstable against one.", "The values with spin–orbit coupling rest on a further run, with no atom moved. All the others leave it out.", "The hull is built from a list of measured and predicted phases of these elements, in the same method. Most of those were relaxed by a learned potential and then loosely by DFT, which in a few left the potential's cell as it was.", "In our tests the cohesive energies of 22 transition metals missed by 0.4 eV per atom on average, and a compound carries its elements' errors in proportion.", "The states at the Fermi level are averaged over about 0.1 eV.", "The formation energy is relative to hcp Y (ferromagnetic in r²SCAN, unlike the real metal; the moments lower that metal by about 40 meV per Y atom), grey Sn and diamond Ge.", "Our list of phases has no other structure of this formula, so none was compared.", "r²SCAN puts grey tin, the reference for Sn, about 0.1 eV per atom too far below white tin, the metal (against the real difference in Mehl et al., arXiv:2010.07168). So a metal's formation energy can be about 0.1 eV too high for each Sn atom, as our fit to measured intermetallics also finds, with a wide scatter. That changes its energy above the hull only where elemental Sn is a competing phase."], "structure": {"cell": {"a": 3.911, "b": 14.65, "c": 4.12}, "sites": [["Y", "4i", 0, 0.1341, 0], ["Sn", "2c", 0.5, 0, 0.5], ["Ge", "4j", 0, 0.3061, 0.5]], "relaxed_in": "r²SCAN", "before_relaxation": {"source": "a calculated one from the Alexandria database", "space_group": "Cmmm", "cell": {"a": 3.958, "b": 14.864, "c": 4.078}, "sites": [["Y", "4i", 0, 0.1345, 0], ["Sn", "2c", 0.5, 0, 0.5], ["Ge", "4j", 0, 0.3066, 0.5]]}}, "values": {"formation_energy_eV_per_atom": -0.718, "energy_above_hull_meV_per_atom": 82, "cohesive_energy_eV_per_atom": 4.57, "band_gap_eV": 0.0, "states_at_fermi_level_per_eV_per_atom": 0.46, "unenhanced_sommerfeld_coefficient_mJ_per_K2_per_mol_of_atoms": 1.08, "density_g_per_cm3": 6.22, "volume_Å3_per_atom": 23.6, "magnetic_order": "none", "formation_energy_with_spin_orbit_eV_per_atom": -0.719, "band_gap_with_spin_orbit_eV": 0.0, "states_at_fermi_level_with_spin_orbit_per_eV_per_atom": 0.45, "dimensions_of_bonding": 3, "is_polar": false, "nearest_neighbours_Å": {"Ge–Ge": 2.55, "Sn–Ge": 2.84, "Y–Ge": 2.97}, "neighbours": {"Y": "6 Ge (4 at 2.97 and 2 at 3.25 Å) and 4 Sn at 3.45 Å", "Sn": "2 Ge at 2.84 Å (180° apart) and 8 Y at 3.45 Å", "Ge": "2 Ge at 2.55 Å (100° apart), 1 Sn at 2.84 Å and 6 Y (4 at 2.97 and 2 at 3.25 Å)"}, "shortest_distances_of_other_pairs_Å": {"Y–Y": 3.91, "Sn–Sn": 3.91}, "lowest_mixture_of_other_formulas": [{"formula": "Y2Ge3", "space_group": "Fmmm", "share_of_atoms": 0.5, "formation_energy_eV_per_atom": -0.826, "structure_is_from": "our own calculations"}, {"formula": "YSn2", "space_group": "Cmcm", "share_of_atoms": 0.3, "formation_energy_eV_per_atom": -0.639, "structure_is_from": "the Materials Project"}, {"formula": "YGe", "space_group": "Cmcm", "share_of_atoms": 0.2, "formation_energy_eV_per_atom": -0.977, "structure_is_from": "the Materials Project"}], "energy_above_that_mixture_meV_per_atom": 82}, "notes_on_the_results": {"notes": ["No lower state came from starting with parallel spins."]}, "run_times": {"relaxation_and_ground_state": ["The learned potential PET-MAD, first guess at the structure, which DFT may not use (5 atoms): 11 s on 4 vCPUs (Intel Xeon).", "r²SCAN single point, 5 runs (5 atoms): from 4 s (280 k-points, light settings) to 15 s (800 k-points) on 4 vCPUs, summing to 44 s.", "r²SCAN relaxation (5 atoms, 336 k-points, 5 steps): 10 s on 4 vCPUs (AMD EPYC).", "r²SCAN relaxation (5 atoms, 800 k-points, 5 steps): 12 s on 16 vCPUs (Intel Xeon).", "r²SCAN single point with band energies (5 atoms, 400 k-points, bands at 302 k-points): 12 s on 4 vCPUs (AMD EPYC).", "r²SCAN single point with density of states (5 atoms, 189 k-points, 1,512-point k-mesh for the density of states): 9 s on 4 vCPUs (AMD EPYC).", "r²SCAN+SOC single point with density of states (5 atoms, 189 k-points, 1,512-point k-mesh for the density of states): 15 s on 16 vCPUs (Intel Xeon).", "Together these used 13 vCPU-minutes."]}}